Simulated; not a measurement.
{"formula": "BaAu2P4", "space_group": "Fddd", "property": "Bader charges", "method": {"name": "r²SCAN, with Bader's analysis of the density", "program": "our DFT code", "known_error": "In our tests on over 100 crystals, our DFT code's and VASP's mean charges of an element differed by 0.01 e in the median, and by about 0.3 e at most, in perchlorates, where our DFT code's match a calculation with all the electrons."}, "notes": ["A Bader charge is not an oxidation state: in a salt it's usually smaller, and in an alloy it also counts how the atoms share the space.", "Our own script averages the atoms' charges, and gives any maximum of the density on a bond between two like atoms of a non-metal or metalloid to those atoms.", "The values leave out spin–orbit coupling."], "caution": "The crystal's structure or ground state is in some doubt; see the notes after the results.", "structure": {"origin_choice": 2, "cell": {"a": 6.464, "b": 9.048, "c": 22.311}, "sites": [["Ba", "8a", 0.125, 0.125, 0.125], ["Au", "16g", 0.125, 0.125, 0.2891], ["P", "32h", 0.0639, 0.0115, 0.546]], "relaxed_in": "r²SCAN", "starting_structure": "a measured one from the Crystallography Open Database"}, "values": {"mean_charges_e": {"Ba": 1.49, "Au": -0.35, "P": -0.2}, "mean_basin_volumes_Å3": {"Ba": 26.8, "Au": 26.2, "P": 21.0}}, "ground_state": {"method": "r²SCAN", "program": "our DFT code", "energy_above_hull_meV_per_atom": 0, "magnetic_order": "none"}, "notes_on_the_results": {"notes": ["The remaining notes are on the crystal's structure and ground state.", "In r²SCAN, a gap as narrow as this crystal's is often half the real one, or less."]}, "run_times": {"this_property": ["Our DFT code, r²SCAN single point with Bader charges (14 atoms, 135 k-points): 15 s on 4 vCPUs (AMD EPYC)."]}}